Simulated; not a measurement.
{"formula": "MnAl", "space_group": "P4/mmm", "property": "surface energy and work function", "of": {"face": "(1 0 0)", "termination": "half a plane of Mn, with Al at 1.39 Å beneath it as cut"}, "method": {"name": "r²SCAN on a slab", "program": "dft", "known_error": "In our r²SCAN tests on four faces of Fe and Ni, work functions were 0.25 to 1.0 eV too low, and Fe's mean surface energy matched measurement; other magnets' are untested."}, "notes": ["The slab was started in the crystal's magnetic order, and no other was tried at the face.", "The surface stress is rough: in our test on one face of a metal, it went from 0.8 to 1.9 N/m with the mesh and the thickness.", "The moments are sizes, for each element's outermost atoms, however deep those lie. Each is within a sphere whose radius is about 0.4 of its atom's shortest bond, so a change in that bond at the face changes the value by that alone.", "The cut leaves half of one plane on each side, and a face that ends in a whole plane can have very different values.", "The cut breaks 40.1 Mn–Al (2.66 Å), 10.0 Al–Al (2.79 Å) and 10.0 Mn–Mn (2.79 Å) bonds per nm², for the two new faces together.", "The slab is bare and stoichiometric. A learned potential (PET-OMat) chose its cut and starting positions, from which r²SCAN relaxed it. A reconstruction may have been missed, and no other thickness was tried.", "The remaining notes are on the crystal's structure and ground state.", "r²SCAN can give a metal moments that are too large, or that the real one lacks, and can choose the wrong order.", "r²SCAN's large moments on Mn made several metals' volumes over 5% too large in our tests."], "values": {"surface_energy_J_per_m2": 1.91, "work_function_eV": 4.1, "tensile_surface_stress_averaged_over_directions_N_per_m": 1.4, "outer_atoms_move_out_from_slab_middle_A": {"Mn": -0.07}, "moment_within_spheres_of_topmost_atoms_μB": {"Mn": 3.95}, "their_moment_within_spheres_in_the_crystal_μB": {"Mn": 3.16}}, "structure": {"cell": {"a": 2.786, "c": 3.578}, "sites": [["Mn", "1a", 0, 0, 0], ["Al", "1d", 0.5, 0.5, 0.5]], "relaxed_in": "r²SCAN", "starting_structure": "a calculated one from the Materials Project", "slab": {"atoms": 16, "thickness_A": 11.1, "surface_cell": {"a": 2.79, "b": 7.16, "gamma": 90.0}}}, "ground_state": {"method": "r²SCAN", "program": "dft", "energy_above_hull_meV_per_atom": 0, "magnetic_order": "antiferromagnetic"}, "notes_on_the_results": {"notes": ["Another cut of this face gives 1.87 J/m², as the mean of its two sides."]}, "run_times": {"this_property": ["The learned potential PET-OMat, screening and relaxations of candidate slabs, 3 runs (at most 96 atoms): from 24 s (1 face) to 90 s (12 faces) on 16 vCPUs, summing to 2.3 min.", "r²SCAN relaxation in a fixed cell, 4 runs (spin-polarised, cell with vacuum): from 16 s (8 atoms, 169 k-points, 3 steps) to 4.9 min (16 atoms, 78 k-points, 5 steps) on 16 vCPUs, summing to 7.7 min.", "r²SCAN single point, 3 runs (spin-polarised, cell with vacuum): from 41 s (20 atoms, 120 k-points) to 2.0 min (16 atoms, 160 k-points) on 16 vCPUs (AMD EPYC), summing to 3.5 min.", "r²SCAN single point, 4 runs (spin-polarised): from 17 s (4 atoms, 4,000 k-points) to 89 s (8 atoms, 400 k-points, cell with vacuum) on 4 vCPUs (AMD EPYC), summing to 3.1 min.", "Together these used 3.8 vCPU-hours.", "These runs were for 4 cuts of its faces together."]}}